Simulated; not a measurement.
{"formula": "BaSrAs6", "space_group": "Cm", "property": "surface energy and work function", "of": {"face": "(1 1 0)", "terminations": ["half a plane of As, with Ba at 0.43 Å beneath it as cut", "half a plane of As, with As at 1.11 Å and Sr at 1.50 Å beneath it as cut"]}, "method": {"name": "r²SCAN+rVV10 on a slab", "program": "dft", "known_error": "In our r²SCAN tests, work functions were 0.2 eV too low on average and up to 0.7 (37 faces of 16 crystals), and five elements' mean surface energies within 21% of measurement; compounds' are untested."}, "notes": ["The surface stress is rough: in our test on one face of a metal, it went from 0.8 to 1.9 N/m with the mesh and the thickness.", "The cut leaves half of one plane on each side, and a face that ends in a whole plane can have very different values.", "The slab's two sides differ, so its energy and stress are their means, and any pair of numbers is in the order of the terminations.", "The slab is bare and stoichiometric. A learned potential (PET-OMat) chose its cut and starting positions, from which r²SCAN+rVV10 relaxed it, with its middle held. A reconstruction may have been missed, and no other thickness was tried."], "caution": "Some of these results are doubtful; see the notes after them.", "structure": {"cell": {"a": 9.909, "b": 7.727, "c": 5.959, "beta": 112.95}, "sites": [["Ba", "2a", 0, 0, 0], ["Sr", "2a", 0.3268, 0, 0.6703], ["As", "2a", 0.664, 0, 0.1252], ["As", "2a", 0.6623, 0, 0.5406], ["As", "4b", 0.0244, 0.2366, 0.5279], ["As", "4b", 0.3027, 0.2302, 0.152]], "relaxed_in": "r²SCAN+rVV10", "starting_structure": "a calculated one from the Open Quantum Materials Database", "slab": {"atoms": 48, "thickness_A": 17.7, "surface_cell": {"a": 6.28, "b": 11.64, "gamma": 77.0}}}, "values": {"mean_surface_energy_J_per_m2": 0.74, "work_function_eV": [2.98, 4.25], "mean_tensile_surface_stress_averaged_over_directions_N_per_m": 0.8, "outer_atoms_move_out_from_slab_middle_A": [{"As": 0.12}, {"As": -0.44}]}, "ground_state": {"method": "r²SCAN+rVV10", "program": "dft", "energy_above_hull_meV_per_atom": 8, "magnetic_order": "none"}, "notes_on_the_results": {"notes": ["Relaxing forms new As–As bonds of 2.45 Å in place of severed ones.", "It moves As atoms by up to 1.5 Å, so the values are of a face that has rearranged, and may no longer end as it was cut.", "The cut breaks 11.2 Ba–As (3.22 to 3.56 Å), 5.6 Sr–As (3.33 to 3.49 Å) and 2.8 As–As (2.46 to 2.47 Å) bonds per nm², for the two new faces together.", "Another cut of this face gives 0.75 J/m², as the mean of its two sides.", "Another cut of this face gives 0.72 J/m², as the mean of its two sides."]}, "run_times": {"this_property": ["The learned potential PET-OMat, first guess at the structure, which DFT may not use (8 atoms): 11 s on 4 vCPUs (Intel Xeon).", "The learned potential PET-OMat, screening and relaxations of candidate slabs, 3 runs (at most 112 atoms): from 58 s (1 face) to 2.3 min (12 faces) on 16 vCPUs, summing to 4.5 min.", "r²SCAN+rVV10 relaxation in a fixed cell, 6 runs (cell with vacuum): from 77 s (24 atoms, 35 k-points, 8 steps) to 5.3 min (48 atoms, 24 k-points, 7 steps) on 16 vCPUs (Intel Xeon), summing to 21 min.", "r²SCAN+rVV10 single point, 11 runs: from 34 s (8 atoms, 972 k-points) to 6.0 min (48 atoms, 35 k-points, cell with vacuum) on 16 vCPUs (Intel Xeon), summing to 27 min.", "r²SCAN+rVV10 single point with band energies (24 atoms, 90 k-points, bands at 29 k-points, cell with vacuum): 2.7 min on 16 vCPUs (Intel Xeon).", "Together these used 15 vCPU-hours.", "These runs were for 6 cuts of its faces together."]}}